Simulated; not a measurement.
{"formula": "Mg2TeS", "space_group": "I-42d", "property": "band gap", "method": {"name": "HSE06, without phonons or spin–orbit coupling, but for the values that name the coupling", "program": "dft", "known_error": "In our tests on 150 semiconductors to which it gave 1 to 4 eV, HSE06 missed the measured gap by 0.3 eV on average, and was up to about 1 eV too narrow in ionic ones."}, "notes": ["The change that spin–orbit coupling makes to the gap is from HSE06 made self-consistent with it.", "In our tests on 16 gaps under 4 eV, HSE06 with the coupling was 0.2 eV narrower than measured on average, and it can be 1 eV narrower in an ionic crystal."], "caution": "The crystal's structure or ground state is in some doubt; see the notes after the results.", "structure": {"cell": {"a": 6.052, "c": 11.97}, "sites": [["Mg", "8d", 0.2935, 0.25, 0.125], ["Te", "4a", 0, 0, 0], ["S", "4b", 0, 0, 0.5]], "relaxed_in": "r²SCAN+rVV10", "starting_structure": "a calculated one from the Alexandria database"}, "values": {"band_gap_eV": 3.4, "gap_type": "direct", "valence_top_at": "Γ", "conduction_bottom_at": "Γ", "least_direct_gap_eV": 3.4, "band_gap_with_spin_orbit_eV": 3.27, "least_direct_gap_with_spin_orbit_eV": 3.27}, "ground_state": {"method": "r²SCAN+rVV10", "program": "dft", "energy_above_hull_meV_per_atom": 55, "band_gap_eV": 3.11, "band_gap_with_spin_orbit_eV": 3.0, "magnetic_order": "none"}, "notes_on_the_results": {"notes": ["The remaining notes are on the crystal's structure and ground state.", "Learned potentials relaxed some other structures of this formula and put them higher, and DFT didn't calculate them, so one may still be lower."]}, "run_times": {"this_property": ["HSE06 single point with band energies (8 atoms, 3×3×3 k-mesh, bands at 5 k-points): 15 s on 16 vCPUs (AMD EPYC 9R45).", "HSE06 single point (8 atoms, 16 k-points): 6 s on 16 vCPUs (Intel Xeon).", "HSE06+SOC single point (8 atoms, 16 k-points): 22 s on 16 vCPUs (AMD EPYC).", "Together these used 11 vCPU-minutes."]}}